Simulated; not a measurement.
{"series": "HfO2 with 2n B on cation sites and n anion vacancies, in a cell of 32 formula units, stress-free", "what_changes": "the number n", "about": "These values are gathered from the members' own records, and the series may have further members that aren't given here. A pair of members is compared in the methods that have both. The methods disagree on it if two put it in opposite orders, each by more than any stated margin, and it's otherwise too close to tell if one is within that margin. Signs are counted likewise. A percentage is null where the mean size is within the margin. Agreement between methods doesn't show that they're right.", "quantities": [{"quantity": "the monoclinic (P2₁/c) phase's energy over the polar phase's, in meV per formula unit", "methods_and_checks": ["DFT, from structures that the learned potential PET-MAD proposed. Each semilocal functional has its own relaxations, and any other method is a single point on those of r²SCAN+rVV10. The nearest checks against measurements follow, for r²SCAN+rVV10. The tetragonal phase's energy over the monoclinic's at 0 K, against the heats of that change in hot HfO2 and ZrO2: 28% too high on 2 values (mark 30%); the change is 98% off. This missed our marks. Whether the dopants with which one lab found a high remanent polarisation (Y, La, Sr, Ba, Nd, Sm and Er) favour polar over monoclinic HfO2, at 6.25%, more than those with a low one (Al, Ga, In, Mg, Co and Ni): 42 of 42 pairs go the right way. This met our marks. The order within either group wasn't tested. Which way HfO2's phases move with more Y, Sr, Ba, Mg or Ce, against experiment: 5 of 6 go the right way. This met our marks. The wrong one is Mg's."], "members": [{"member": "n = 0 (Hf32O64)", "r²SCAN+rVV10": -44.2, "r²SCAN": -61.7, "PBEsol": -60.8, "LDA": -49.6, "HSE06": -69.3, "RPA@r²SCAN": -45.1}, {"member": "n = 1 (Hf30B2O63)", "r²SCAN+rVV10": -43.8, "r²SCAN": -60.0, "PBEsol": -60.2, "LDA": -50.5, "HSE06": -69.7}, {"member": "n = 2 (Hf28B4O62)", "r²SCAN": -75.8, "PBEsol": -72.1, "LDA": -62.6, "HSE06": -85.0}, {"member": "n = 3 (Hf26B6O61)", "note": "No value, as the polar phase relaxed to a structure nearer to the Pbcn phase."}]}, {"quantity": "the tetragonal (P4₂/nmc) phase's energy over the polar phase's, in meV per formula unit", "methods_and_checks": ["DFT, from structures that the learned potential PET-MAD proposed. Each semilocal functional has its own relaxations, and any other method is a single point on those of r²SCAN+rVV10. The nearest checks against measurements follow, for r²SCAN+rVV10. The tetragonal phase's energy over the monoclinic's at 0 K, against the heats of that change in hot HfO2 and ZrO2: 28% too high on 2 values (mark 30%); the change is 98% off. This missed our marks. Whether the dopants with which one lab found a high remanent polarisation (Y, La, Sr, Ba, Nd, Sm and Er) favour polar over monoclinic HfO2, at 6.25%, more than those with a low one (Al, Ga, In, Mg, Co and Ni): 42 of 42 pairs go the right way. This met our marks. The order within either group wasn't tested. Which way HfO2's phases move with more Y, Sr, Ba, Mg or Ce, against experiment: 5 of 6 go the right way. This met our marks. The wrong one is Mg's."], "members": [{"member": "n = 0 (Hf32O64)", "r²SCAN+rVV10": 81.3, "r²SCAN": 82.7, "PBEsol": 75.3, "LDA": 68.3, "HSE06": 77.2, "RPA@r²SCAN": 74.4}, {"member": "n = 1 (Hf30B2O63)", "note": "Its own record lists a doubt. The cell that is listed as tetragonal is so only on average. It has distorted with the cell's own period, and only 30% of the Hf and Zr that could have eight bonds keep them. An undistorted tetragonal phase would lie higher.", "r²SCAN+rVV10": 16.1, "r²SCAN": 17.8, "PBEsol": 15.1, "LDA": 10.6, "HSE06": 18.1}, {"member": "n = 2 (Hf28B4O62)", "note": "Its own record lists a doubt. The cell that is listed as tetragonal is so only on average. It has distorted with the cell's own period, and only 33% of the Hf and Zr that could have eight bonds keep them. An undistorted tetragonal phase would lie higher. In r²SCAN, the tetragonal phase distorted past our own limits for counting it as that phase. In PBEsol, the tetragonal phase distorted past our own limits for counting it as that phase.", "LDA": 52.5, "HSE06": 90.6}, {"member": "n = 3 (Hf26B6O61)", "note": "No value, as the polar phase relaxed to a structure nearer to the Pbcn phase."}]}, {"quantity": "the polar phase's gap, in eV", "methods_and_checks": ["DFT, from structures that the learned potential PET-MAD proposed. Each semilocal functional has its own relaxations, and any other method is a single point on those of r²SCAN+rVV10. The gap counts a defect's level. The nearest checks against measurements follow. The HSE06 gap, against a film of Hf0.5Zr0.5O2: 6% too high on 1 value (mark 10%). This met our marks."], "members": [{"member": "n = 0 (Hf32O64)", "r²SCAN+rVV10": 4.98, "r²SCAN": 4.98, "PBEsol": 4.38, "LDA": 4.37, "HSE06": 6.14, "G₀W₀@r²SCAN": 6.47}, {"member": "n = 1 (Hf30B2O63)", "r²SCAN+rVV10": 4.39, "r²SCAN": 4.47, "PBEsol": 3.96, "LDA": 3.9, "HSE06": 5.59}, {"member": "n = 2 (Hf28B4O62)", "r²SCAN+rVV10": 4.32, "r²SCAN": 4.42, "PBEsol": 3.91, "LDA": 3.82, "HSE06": 5.48}, {"member": "n = 3 (Hf26B6O61)", "note": "No value, as the polar phase relaxed to a structure nearer to the Pbcn phase."}], "agreement": {"margin": 0.03, "all methods": {"on_each_member's_sign": {"agree": 3, "disagree": 0}, "on_each_pair's_order": {"agree": 3, "disagree": 0}}, "r²SCAN against r²SCAN+rVV10": {"on_each_member's_sign": {"agree": 3, "disagree": 0}, "on_each_pair's_order": {"agree": 3, "disagree": 0}, "mean_difference": 0.06, "mean_absolute_difference_as_percent_of_the_mean_size": 1.3, "mean_absolute_difference_in_changes_between_members_as_percent_of_their_mean_size": 15.2}, "PBEsol against r²SCAN+rVV10": {"on_each_member's_sign": {"agree": 3, "disagree": 0}, "on_each_pair's_order": {"agree": 3, "disagree": 0}, "mean_difference": -0.48, "mean_absolute_difference_as_percent_of_the_mean_size": 10.5, "mean_absolute_difference_in_changes_between_members_as_percent_of_their_mean_size": 28.8}, "LDA against r²SCAN+rVV10": {"on_each_member's_sign": {"agree": 3, "disagree": 0}, "on_each_pair's_order": {"agree": 3, "disagree": 0}, "mean_difference": -0.533, "mean_absolute_difference_as_percent_of_the_mean_size": 11.7, "mean_absolute_difference_in_changes_between_members_as_percent_of_their_mean_size": 18.2}, "HSE06 against r²SCAN+rVV10": {"on_each_member's_sign": {"agree": 3, "disagree": 0}, "on_each_pair's_order": {"agree": 3, "disagree": 0}, "mean_difference": 1.17, "mean_absolute_difference_as_percent_of_the_mean_size": 25.7, "mean_absolute_difference_in_changes_between_members_as_percent_of_their_mean_size": 6.1}}}, {"quantity": "the barrier to uniform reversal by the tetragonal structure, in meV per formula unit", "methods_and_checks": ["DFT, from structures that the learned potential PET-MAD proposed. Each semilocal functional has its own relaxations, and any other method is a single point on those of r²SCAN+rVV10. A barrier is its top over the starting state, so it leaves out the larger climb from any lower structure on the way. Barriers have no measured values. The nearest checks against measurements follow, for r²SCAN+rVV10. The steepest slope of a uniform reversal's energy against its polarisation, on the route where it's least, against the coercive fields along c of (111) HfO2 films with Ce, Y or Zr: 7.7 times as large on 5 values (mark 50%). This missed our marks. Films switch by nuclei and moving walls."], "members": [{"member": "n = 0 (Hf32O64)", "r²SCAN+rVV10": 85.6, "r²SCAN": 84.6, "PBEsol": 79.8, "LDA": 78.9, "HSE06": 80.2, "RPA@r²SCAN": 83.9}, {"member": "n = 1 (Hf30B2O63)", "r²SCAN+rVV10": 82.4, "r²SCAN": 78.1, "PBEsol": 78.0, "LDA": 82.3, "HSE06": 76.3}, {"member": "n = 2 (Hf28B4O62)", "r²SCAN+rVV10": 110.7, "r²SCAN": 110.7, "PBEsol": 107.9, "LDA": 107.8, "HSE06": 110.8}, {"member": "n = 3 (Hf26B6O61)", "note": "No value, as the polar phase relaxed to a structure nearer to the Pbcn phase."}], "agreement": {"margin": 2.0, "all methods": {"on_each_member's_sign": {"agree": 3, "disagree": 0}, "on_each_pair's_order": {"agree": 2, "disagree": 1}}, "r²SCAN against r²SCAN+rVV10": {"on_each_member's_sign": {"agree": 3, "disagree": 0}, "on_each_pair's_order": {"agree": 3, "disagree": 0}, "mean_difference": -1.77, "mean_absolute_difference_as_percent_of_the_mean_size": 1.9, "mean_absolute_difference_in_changes_between_members_as_percent_of_their_mean_size": 15.2}, "PBEsol against r²SCAN+rVV10": {"on_each_member's_sign": {"agree": 3, "disagree": 0}, "on_each_pair's_order": {"agree": 2, "disagree": 0, "too_close_to_tell": 1}, "mean_difference": -4.33, "mean_absolute_difference_as_percent_of_the_mean_size": 4.7, "mean_absolute_difference_in_changes_between_members_as_percent_of_their_mean_size": 10.6}, "LDA against r²SCAN+rVV10": {"on_each_member's_sign": {"agree": 3, "disagree": 0}, "on_each_pair's_order": {"agree": 2, "disagree": 1}, "mean_difference": -3.23, "mean_absolute_difference_as_percent_of_the_mean_size": 3.5, "mean_absolute_difference_in_changes_between_members_as_percent_of_their_mean_size": 23.3}, "HSE06 against r²SCAN+rVV10": {"on_each_member's_sign": {"agree": 3, "disagree": 0}, "on_each_pair's_order": {"agree": 3, "disagree": 0}, "mean_difference": -3.8, "mean_absolute_difference_as_percent_of_the_mean_size": 4.2, "mean_absolute_difference_in_changes_between_members_as_percent_of_their_mean_size": 21.9}}}, {"quantity": "the barrier to uniform reversal across the cation planes, in meV per formula unit", "methods_and_checks": ["DFT, from structures that the learned potential PET-MAD proposed. Each semilocal functional has its own relaxations, and any other method is a single point on those of r²SCAN+rVV10. A barrier is its top over the starting state, so it leaves out the larger climb from any lower structure on the way. Barriers have no measured values. The nearest checks against measurements follow, for r²SCAN+rVV10. The steepest slope of a uniform reversal's energy against its polarisation, on the route where it's least, against the coercive fields along c of (111) HfO2 films with Ce, Y or Zr: 7.7 times as large on 5 values (mark 50%). This missed our marks. Films switch by nuclei and moving walls."], "members": [{"member": "n = 0 (Hf32O64)", "r²SCAN+rVV10": 167.7, "r²SCAN": 182.0, "PBEsol": 170.5, "LDA": 166.2, "HSE06": 200.1, "RPA@r²SCAN": 180.2}, {"member": "n = 1 (Hf30B2O63)", "r²SCAN+rVV10": 216.9, "r²SCAN": 228.3, "PBEsol": 216.8, "LDA": 217.2, "HSE06": 247.6}, {"member": "n = 2 (Hf28B4O62)", "note": "Its own record lists a doubt. In PBEsol the band across the cation planes settled on another way than in r²SCAN+rVV10, so its top (212.6 meV per formula unit) isn't counted as this route's barrier.", "r²SCAN+rVV10": 232.7, "r²SCAN": 240.2, "LDA": 238.4, "HSE06": 257.0}, {"member": "n = 3 (Hf26B6O61)", "note": "No value, as the polar phase relaxed to a structure nearer to the Pbcn phase."}], "agreement": {"margin": 2.0, "all methods": {"on_each_member's_sign": {"agree": 3, "disagree": 0}, "on_each_pair's_order": {"agree": 3, "disagree": 0}}, "r²SCAN against r²SCAN+rVV10": {"on_each_member's_sign": {"agree": 3, "disagree": 0}, "on_each_pair's_order": {"agree": 3, "disagree": 0}, "mean_difference": 11.1, "mean_absolute_difference_as_percent_of_the_mean_size": 5.4, "mean_absolute_difference_in_changes_between_members_as_percent_of_their_mean_size": 10.5}, "LDA against r²SCAN+rVV10": {"on_each_member's_sign": {"agree": 3, "disagree": 0}, "on_each_pair's_order": {"agree": 3, "disagree": 0}, "mean_difference": 1.5, "mean_absolute_difference_as_percent_of_the_mean_size": 1.2, "mean_absolute_difference_in_changes_between_members_as_percent_of_their_mean_size": 11.1}, "HSE06 against r²SCAN+rVV10": {"on_each_member's_sign": {"agree": 3, "disagree": 0}, "on_each_pair's_order": {"agree": 3, "disagree": 0}, "mean_difference": 29.1, "mean_absolute_difference_as_percent_of_the_mean_size": 14.2, "mean_absolute_difference_in_changes_between_members_as_percent_of_their_mean_size": 12.5}, "PBEsol against r²SCAN+rVV10": {"on_each_member's_sign": {"agree": 2, "disagree": 0}, "on_each_pair's_order": {"agree": 1, "disagree": 0}, "mean_difference": 1.35, "mean_absolute_difference_as_percent_of_the_mean_size": 0.8, "mean_absolute_difference_in_changes_between_members_as_percent_of_their_mean_size": 5.9}}}, {"quantity": "the barrier on the lowest free path found, in meV per formula unit", "methods_and_checks": ["DFT, from structures that the learned potential PET-MAD proposed. Each semilocal functional has its own relaxations, and any other method is a single point on those of r²SCAN+rVV10. A barrier is its top over the starting state, so it leaves out the larger climb from any lower structure on the way. On a free path the rows of atoms needn't reverse in step, so its barrier depends on the cell's size. The main method is r²SCAN+rVV10. The other methods have only the saddle that is highest in the main one. Barriers have no measured values. The nearest checks against measurements follow, for r²SCAN+rVV10. The steepest slope of a uniform reversal's energy against its polarisation, on the route where it's least, against the coercive fields along c of (111) HfO2 films with Ce, Y or Zr: 7.7 times as large on 5 values (mark 50%). This missed our marks. Films switch by nuclei and moving walls."], "members": [{"member": "n = 0 (Hf32O64)", "r²SCAN+rVV10": 60.9, "r²SCAN": 65.4, "PBEsol": 60.0, "LDA": 59.7}, {"member": "n = 1 (Hf30B2O63)", "r²SCAN+rVV10": 65.3, "r²SCAN": 64.8, "PBEsol": 63.9, "LDA": 67.7, "HSE06": 68.8}, {"member": "n = 2 (Hf28B4O62)", "note": "Not every route had a reversed state to search towards. Its own record lists a doubt. The free path's top lies at 2.26 eV a cell in PET-MAD and 1.58 in r²SCAN+rVV10, where an atom has moved 0.70 Å from the path. So the search is a poor guide here, and it wasn't tested that this saddle still joins the two states.", "r²SCAN+rVV10": 49.2, "r²SCAN": 43.8, "PBEsol": 48.4, "LDA": 49.1, "HSE06": 49.6}, {"member": "n = 3 (Hf26B6O61)", "note": "No value, as the polar phase relaxed to a structure nearer to the Pbcn phase."}]}, {"quantity": "the polarisation that reverses by the tetragonal structure, in μC/cm²", "methods_and_checks": ["DFT, from structures that the learned potential PET-MAD proposed. Each semilocal functional has its own relaxations, and any other method is a single point on those of r²SCAN+rVV10. The nearest checks against measurements follow, for r²SCAN+rVV10. The polarisation by the tetragonal route, against spontaneous ones inferred from Y-doped HfO2 films: 12% off on 3 values (mark 20%). This met our marks. That polarisation, against √3 times the remanent one of (111) HfO2 films with Ce, Y or Zr: 2.1 times as large on 5 values (mark 20%); the changes are 46% off; 2 of 2 go the right way. This missed our marks. A remanent value counts only the part of a film that is polar and switches."], "members": [{"member": "n = 0 (Hf32O64)", "r²SCAN+rVV10": 53.9, "r²SCAN": 52.2, "PBEsol": 54.4, "LDA": 56.9}, {"member": "n = 1 (Hf30B2O63)", "r²SCAN+rVV10": 48.3, "r²SCAN": 46.6, "PBEsol": 48.5, "LDA": 50.7}, {"member": "n = 2 (Hf28B4O62)", "r²SCAN+rVV10": 42.7, "r²SCAN": 40.7, "PBEsol": 42.4, "LDA": 44.6}, {"member": "n = 3 (Hf26B6O61)", "note": "No value, as the polar phase relaxed to a structure nearer to the Pbcn phase."}], "agreement": {"margin": 0.3, "all methods": {"on_each_member's_sign": {"agree": 3, "disagree": 0}, "on_each_pair's_order": {"agree": 3, "disagree": 0}}, "r²SCAN against r²SCAN+rVV10": {"on_each_member's_sign": {"agree": 3, "disagree": 0}, "on_each_pair's_order": {"agree": 3, "disagree": 0}, "mean_difference": -1.8, "mean_absolute_difference_as_percent_of_the_mean_size": 3.7, "mean_absolute_difference_in_changes_between_members_as_percent_of_their_mean_size": 2.7}, "PBEsol against r²SCAN+rVV10": {"on_each_member's_sign": {"agree": 3, "disagree": 0}, "on_each_pair's_order": {"agree": 3, "disagree": 0}, "mean_difference": 0.133, "mean_absolute_difference_as_percent_of_the_mean_size": 0.7, "mean_absolute_difference_in_changes_between_members_as_percent_of_their_mean_size": 7.1}, "LDA against r²SCAN+rVV10": {"on_each_member's_sign": {"agree": 3, "disagree": 0}, "on_each_pair's_order": {"agree": 3, "disagree": 0}, "mean_difference": 2.43, "mean_absolute_difference_as_percent_of_the_mean_size": 5.0, "mean_absolute_difference_in_changes_between_members_as_percent_of_their_mean_size": 9.8}}}, {"quantity": "the polarisation that reverses across the cation planes, in μC/cm²", "methods_and_checks": ["DFT, from structures that the learned potential PET-MAD proposed. Each semilocal functional has its own relaxations, and any other method is a single point on those of r²SCAN+rVV10. The nearest checks against measurements follow, for r²SCAN+rVV10. The polarisation by the tetragonal route, against spontaneous ones inferred from Y-doped HfO2 films: 12% off on 3 values (mark 20%). This met our marks. That polarisation, against √3 times the remanent one of (111) HfO2 films with Ce, Y or Zr: 2.1 times as large on 5 values (mark 20%); the changes are 46% off; 2 of 2 go the right way. This missed our marks. A remanent value counts only the part of a film that is polar and switches."], "members": [{"member": "n = 0 (Hf32O64)", "r²SCAN+rVV10": 68.2, "r²SCAN": 69.3, "PBEsol": 67.7, "LDA": 67.4}, {"member": "n = 1 (Hf30B2O63)", "r²SCAN+rVV10": 72.7, "r²SCAN": 73.6, "PBEsol": 72.6, "LDA": 72.7}, {"member": "n = 2 (Hf28B4O62)", "r²SCAN+rVV10": 79.5, "r²SCAN": 80.2, "PBEsol": 79.4, "LDA": 79.7}, {"member": "n = 3 (Hf26B6O61)", "note": "No value, as the polar phase relaxed to a structure nearer to the Pbcn phase."}], "agreement": {"margin": 0.3, "all methods": {"on_each_member's_sign": {"agree": 3, "disagree": 0}, "on_each_pair's_order": {"agree": 3, "disagree": 0}}, "r²SCAN against r²SCAN+rVV10": {"on_each_member's_sign": {"agree": 3, "disagree": 0}, "on_each_pair's_order": {"agree": 3, "disagree": 0}, "mean_difference": 0.9, "mean_absolute_difference_as_percent_of_the_mean_size": 1.2, "mean_absolute_difference_in_changes_between_members_as_percent_of_their_mean_size": 3.5}, "PBEsol against r²SCAN+rVV10": {"on_each_member's_sign": {"agree": 3, "disagree": 0}, "on_each_pair's_order": {"agree": 3, "disagree": 0}, "mean_difference": -0.233, "mean_absolute_difference_as_percent_of_the_mean_size": 0.3, "mean_absolute_difference_in_changes_between_members_as_percent_of_their_mean_size": 3.5}, "LDA against r²SCAN+rVV10": {"on_each_member's_sign": {"agree": 3, "disagree": 0}, "on_each_pair's_order": {"agree": 3, "disagree": 0}, "mean_difference": -0.2, "mean_absolute_difference_as_percent_of_the_mean_size": 0.5, "mean_absolute_difference_in_changes_between_members_as_percent_of_their_mean_size": 8.8}}}]}